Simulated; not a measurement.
{"formula": "Cu2ZnO4", "space_group": "I4_1/amd", "property": "orbital make-up of the electronic states", "method": {"name": "r²SCAN, with Löwdin's projections of the states", "program": "our DFT code", "known_error": "In our tests on 61 crystals, our DFT code and VASP agreed within 0.05 eV on a centre and 1 point on a share nine times in ten, but another choice of orbitals often changes a share by 10 to 60% of itself, and typically moves a centre by 0.1 eV, or by 0.3 for an early metal's d and 0.7 for a metal's p."}, "notes": ["Our DFT code projects the states on free atoms' orbitals, made orthogonal by Löwdin's method, and our own script averages over energy, so counts and shares are approximate.", "A shell's centre is the mean energy of the middle 80% of its filled states, over all its element's atoms, and its marks are the means around their 10% and 90% points. Its count includes its share of the bonds, so a formally empty shell has one too.", "What a shell has below the lowest energy that is counted, as in the 2s bands of N, O and F, is left out, so its count can be short.", "In our tests against measurement (in arXiv:1505.05245 and arXiv:2007.11150), r²SCAN put the d states of Zn and Cd 1.6 to 3.2 eV too high.", "Energies are from the valence-band top, and states are counted down to −12 eV, or −17 for Zn 3d. A shell may have gaps between its marks, so its centre is a mean and needn't be a level. Weight in a distant band can pull a mark far out, and the centre too.", "The shares of the highest filled and the lowest empty state are means over any states that are degenerate with them. Those within 0.3 eV can differ, since a flatter band nearby can outweigh that state.", "The rest of the states lies in shells that aren't named, such as most elements' outer s, or in no orbital, as between the atoms. Most metals' empty p shells aren't projected on, so their neighbours' counts and shares take in part of that weight.", "The remaining notes are on the crystal's structure and ground state.", "The gap of an oxide of Zn, Cd, In or tetravalent Sn in r²SCAN is often half the real one."], "values": {"filled_shells": {"Cu 3d": {"electrons_per_atom": 9.0, "centre_eV": -2.96, "lower_mark_eV": -5.6, "upper_mark_eV": -0.9}, "Zn 3d": {"electrons_per_atom": 9.9, "centre_eV": -4.92, "lower_mark_eV": -6.1, "upper_mark_eV": -2.9}, "O 2p": {"electrons_per_atom": 5.1, "centre_eV": -3.31, "lower_mark_eV": -6.2, "upper_mark_eV": -0.6}}, "shares_within_0.3_eV_of_the_valence_band_top_percent": {"O 2p": 61, "Cu 3d": 33, "Zn 3d": 3, "the rest": 2}, "shares_within_0.3_eV_of_the_conduction_band_bottom_percent": {"O 2p": 48, "Cu 3d": 43, "Zn 3d": 1, "the rest": 8}, "shares_of_the_highest_filled_state_percent": {"O 2p": 59, "Cu 3d": 35, "Zn 3d": 4, "the rest": 2}, "shares_of_the_lowest_empty_state_percent": {"O 2p": 46, "Cu 3d": 43, "Zn 3d": 2, "the rest": 9}}, "structure": {"origin_choice": 2, "cell": {"a": 5.405, "c": 10.469}, "sites": [["Cu", "8c", 0, 0, 0], ["Zn", "4b", 0, 0.25, 0.375], ["O", "16h", 0, 0.0223, 0.7486]], "relaxed_in": "r²SCAN", "starting_structure": "a calculated one from the Materials Project"}, "ground_state": {"method": "r²SCAN", "program": "our DFT code", "energy_above_hull_meV_per_atom": 36, "magnetic_order": "none"}, "notes_on_the_results": {"notes": ["The remaining notes are on the crystal's structure and ground state.", "The crystal lies 36 meV per atom above another structure of this formula, one from the Materials Project in space group Fd-3m."]}, "run_times": {"this_property": ["Our DFT code, r²SCAN single point with density of states (14 atoms, 6×6×6 k-mesh, 12×12×12 k-mesh for the density of states): 11 s on 16 vCPUs (AMD EPYC)."]}}